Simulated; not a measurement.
{"formula": "C8H8BF2LiN2O4", "space_group": "P2_1/m", "property": "effective masses", "method": {"name": "r²SCAN+rVV10 without spin–orbit coupling or phonons, as the bare bands' conductivity masses, averaged over each edge's carriers at 300 K", "program": "The DFT code and BoltzTraP2 26.3.1"}, "notes": ["A carrier's mass is the harmonic mean over directions.", "The distance to the next band is the least at one k-point, among the states within 0.1 eV of the edge.", "A density-of-states mass gives the effective density of states at 300 K, and can lie under the conductivity mass where a band isn't parabolic.", "Values are capped at 50 mₑ. A heavier mass is only rough, and the interpolation's noise can make it far too light.", "Coordinates of k are in the reciprocal axes of the conventional cell.", "The remaining notes are on the crystal's structure and ground state.", "The gap in r²SCAN+rVV10 is typically 20 to 30% too narrow, by our tests."], "caution": "Some of these results are doubtful; see the notes after them.", "structure": {"cell": {"a": 6.195, "b": 15.369, "c": 6.029, "beta": 115.08}, "sites": [["Li", "2e", 0.1846, 0.25, 0.4285], ["B", "2e", 0.6415, 0.25, 0.9575], ["C", "4f", 0.0764, 0.6089, 0.3712], ["C", "4f", 0.1105, 0.5275, 0.03], ["C", "4f", 0.2271, 0.5539, 0.3006], ["C", "4f", 0.4305, 0.2002, 0.1634], ["O", "4f", 0.3341, 0.1568, 0.2631], ["O", "4f", 0.4493, 0.6729, 0.956], ["N", "4f", 0.0425, 0.1524, 0.571], ["H", "4f", 0.0667, 0.5854, 0.9148], ["H", "4f", 0.2443, 0.0092, 0.9956], ["H", "4f", 0.2696, 0.4957, 0.4158], ["H", "4f", 0.393, 0.5895, 0.3446], ["F", "2e", 0.5485, 0.25, 0.7046], ["F", "2e", 0.8874, 0.25, 0.0605]], "relaxed_in": "r²SCAN+rVV10", "starting_structure": "a measured one from the Crystallography Open Database"}, "values": {"electron_mass_mₑ": "over 50", "electron_masses_by_direction_mₑ": {"at 20° from the normal to the bc plane": "over 50", "along b": "over 50", "at 20° from c": "over 50"}, "electron_density_of_states_mass_mₑ": 22, "effective_density_of_conduction_states_at_300_K_per_cm3": 2.6e+21, "conduction_bottom_at": "zone-boundary point k = (0.5, 0, −0.5)", "distance_to_the_next_conduction_band_eV": 0.0, "hole_mass_mₑ": 28, "hole_masses_by_direction_mₑ": {"at 8° from [10−1]": 14, "at 9° from [101]": 42, "along b": "over 50"}, "hole_density_of_states_mass_mₑ": 16, "effective_density_of_valence_states_at_300_K_per_cm3": 1.5e+21, "valence_top_at": "Γ", "distance_to_the_next_valence_band_eV": 0.0}, "ground_state": {"method": "r²SCAN+rVV10", "program": "dft", "energy_above_hull_meV_per_atom": 226, "magnetic_order": "none"}, "notes_on_the_results": {"notes": ["Electrons, whose edge lies at the zone-boundary point k = (0.5, 0, −0.5): 57 mₑ at 20° from the normal to the bc plane, 66 along b and 90 at 20° from c, with a harmonic mean of 69. Their density-of-states mass, with all bands and valleys, is 21.9 mₑ. At the edge's own wavevector, the next band lies 0.01 eV higher. Among the states within 0.1 eV of the edge, that vertical distance falls to zero.", "Holes, whose edge lies at Γ: 14.3 mₑ at 8° from [10−1], 41.6 at 9° from [101] and 78 along b, with a harmonic mean of 28.1. Their density-of-states mass, with all bands and valleys, is 15.6 mₑ. At the edge's own wavevector, the next band lies 0.03 eV lower. Among the states within 0.1 eV of the edge, that vertical distance falls to zero.", "The remaining notes are on the crystal's structure and ground state.", "Its volume ends 6% smaller than in the measured structure from which it began."], "on_the_method": {"known_error": "We have no test on bands as narrow as its electrons' and holes', whose masses depend strongly on the functional, and whose real carriers often hop as small polarons."}}, "run_times": {"this_property": ["r²SCAN+rVV10 single point with band energies, 5 runs (52 atoms, 20 k-points): from 11 s (bands at 1 k-point) to 63 s (bands at 320 k-points) on 16 vCPUs (AMD EPYC), summing to 2.9 min.", "BoltzTraP2, band interpolation and Boltzmann transport (52 atoms, 4 bands, 79 irreducible k-points): 2 s on 4 vCPUs (Intel Xeon).", "Together these used 46 vCPU-minutes."]}}